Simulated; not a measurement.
{"formula": "Ba2ZnSi2O7", "space_group": "C2/c", "property": "relaxed structure and ground state", "method": {"name": "PBE+D3", "program": "dft", "in_general": "The crystal is relaxed with density functional theory in a plane-wave PAW code, using PBE+D3, with spin. That is PBE, a GGA functional, with the D3(BJ) correction for dispersion forces. DFT starts from a learned potential's guess (PET-MAD or PET-OMat) where that lies near the starting structure, and from the starting structure too where the guess goes far. A few collinear magnetic orders are tried wherever a moment survives, and the relaxation keeps the starting symmetry unless such an order lowers it. All this is at 0 K, for perfectly ordered crystals, without zero-point energy, spin–orbit coupling or a Hubbard U."}, "structure": {"cell": {"a": 8.46, "b": 10.731, "c": 8.475, "beta": 111.26}, "sites": [["Ba", "8f", 0.2262, 0.0418, 0.4741], ["Zn", "4e", 0, 0.7411, 0.25], ["Si", "8f", 0.114, 0.2822, 0.137], ["O", "4e", 0, 0.3358, 0.25], ["O", "8f", 0.0274, 0.3545, 0.955], ["O", "8f", 0.1088, 0.1317, 0.1324], ["O", "8f", 0.1984, 0.1555, 0.7642]], "relaxed_in": "PBE+D3", "starting_structure": "a measured one from the Crystallography Open Database", "before_relaxation": {"space_group": "C2/c", "cell": {"a": 8.434, "b": 10.722, "c": 8.436, "beta": 111.3}, "sites": [["Ba", "8f", 0.226, 0.0427, 0.4738], ["Zn", "4e", 0, 0.7414, 0.25], ["Si", "8f", 0.114, 0.2821, 0.137], ["O", "4e", 0, 0.3332, 0.25], ["O", "8f", 0.0284, 0.3528, 0.9561], ["O", "8f", 0.1099, 0.1327, 0.1321], ["O", "8f", 0.1998, 0.1569, 0.7656]]}}, "values": {"volume_Å3_per_atom": 14.94, "density_g_per_cm3": 4.71, "formation_energy_eV_per_atom": -2.809, "band_gap_eV": 4.2, "least_direct_gap_eV": 4.3, "magnetic_order": "none"}, "measured": ["Measured at an unlisted temperature: a = 8.434 Å, b = 10.722 Å, c = 8.436 Å and β = 111.30° (Kaiser and Jeitschko, Zeitschrift für Kristallographie - New Crystal Structures 217, 25, 2002; COD 8100589). The relaxed volume is 0.9% larger. In the measured cell, the relaxed fractional coordinates put every atom within 0.03 Å of its measured place."], "notes_on_the_results": {"notes": ["Relaxed Ba₂ZnSi₂O₇: space group C2/c, 24 atoms in the primitive cell, 14.94 Å³ per atom, 4.71 g/cm³", "Neighbours: Ba has 8 O at 2.69 to 2.94 Å. Zn has 4 O (2 at 1.96 and 2 at 1.98 Å) [ZnO₄ tetrahedron, angles 100 to 117°]. Si has 4 O (1 at 1.62, 2 at 1.64 and 1 at 1.69 Å) [SiO₄ tetrahedron, angles 103 to 117°]. O1 has 2 Si at 1.69 Å (140° apart) and 2 Ba at 2.94 Å. O2 and O4 have 1 Si at 1.64 Å, 1 Zn at 1.96 to 1.98 Å (Si–O–Zn 116 to 117°) and 2 Ba at 2.72 to 2.84 Å. O3 has 1 Si at 1.62 Å and 3 Ba (1 at 2.69, 1 at 2.81 and 1 at 2.87 Å). The shortest Zn–Si distance is 3.08 Å, Si–Si 3.17 Å, Ba–Si 3.38 Å and Ba–Zn 3.88 Å.", "Formation energy: −2.809 eV per atom, from bcc Ba (space group Im-3m), hcp Zn (space group P6_3/mmc), Si (space group Fd-3m) and O₂ molecules.", "Magnetism: no moments survive from a start with parallel spins.", "Band gap (PBE+D3): 4.20 eV, indirect, from the zone-boundary point k = (0, 1, 0) to Γ. The least direct gap is 4.30 eV, at Γ. Here k is in the reciprocal axes of the conventional cell."]}, "run_times": {"this_calculation": ["The learned potential PET-MAD, first guess at the structure, which DFT may not use (24 atoms): 10 s on 4 vCPUs (Intel Xeon).", "PBE+D3 single point (24 atoms, 30 k-points, spin-polarised): 14 s on 4 vCPUs (AMD EPYC).", "PBE+D3 single point (24 atoms, 120 k-points): 6 s on 16 vCPUs (AMD EPYC).", "PBE+D3 relaxation (24 atoms, 30 k-points, 6 steps): 8 s on 16 vCPUs (Intel Xeon).", "PBE+D3 single point with band energies (24 atoms, 30 k-points, bands at 72 k-points): 7 s on 16 vCPUs (AMD EPYC).", "PBE+D3 single point with band energies (24 atoms, 30 k-points, bands at 10 k-points): 10 s on 4 vCPUs (AMD EPYC).", "s-dftd3, D3 dispersion energies at several volumes (24 atoms): 1 s on 4 vCPUs (Intel Xeon).", "Together these used 7.9 vCPU-minutes."]}}